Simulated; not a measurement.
{"formula": "Cu2MgSiTe4", "space_group": "I-42m", "property": "point defect", "of": {"defect": "Te vacancy"}, "method": {"name": "r²SCAN+rVV10 supercell at one k-point, searched from several starting structures in PBEsol, corrected for its size, and set against HSE06's band edges", "program": "VASP 6.6.1, with our DFT code for the band edges and the permittivity, and pydefect 0.10.1 for the correction", "known_error": "Seven anion vacancies' levels were 0.6 eV from measured ones on average; formation energies were 0.5 eV off for Schottky and Frenkel pairs, nearly all in halides, and a like calculation of neutral oxygen vacancies was 0.8 eV off."}, "notes": ["Charges from +2 to 0 were calculated, in a supercell of 48 atoms whose images lie 11.3 Å apart. There, at one mean-value k-point, away from Γ, VASP relaxed eight defect structures with PBEsol, and then, with r²SCAN+rVV10, the best at each charge that the defect held. A relaxation stops, often at its first step in the second functional, once it is predicted to gain under 4 meV more in the first or 8 meV in the second, and that gain is counted. One that runs out of steps may have up to 50 meV left. The size correction (after Kumagai and Oba) uses a static permittivity of 10.5 to 11.1 by axis.", "Only the nearest neighbours are listed, so longer bonds may be left out.", "The remaining notes are on the crystal's structure and ground state.", "r²SCAN+rVV10 puts Cu's and Ag's filled d levels too high, so such a compound's gap is typically 0.6 to 1.1 eV too narrow, and can close.", "With spin–orbit coupling a gap in r²SCAN+rVV10 is usually too narrow, so it needn't be nearer the real one than the gap without."], "caution": "Some of these results are doubtful; see the notes after them.", "values": {"host_band_gap_eV": 1.56, "stable_charges": [1, 0], "further_charges_may_be_stable": true, "transition_levels": [{"charges": "+1/0", "above_valence_band_eV": null, "below_conduction_band_eV": null}], "formation_energy_with_fermi_level_at_valence_band_top_eV": {"+1": null, "0": 2.38}, "formation_energy_with_fermi_level_in_mid_gap_eV": 2.38, "growth_for_these_energies": {"favours_the_defect": "most", "chemical_potentials_from_elements_at_0_K_eV": {"Te": -0.15}, "in_equilibrium_with": ["the phases into which the crystal would decompose, in its place", "solid Cu₄Si from our own calculations", "solid Si₂Te₃ from our own calculations", "solid Cu₃SiTe₄ from Alexandria"]}, "unpaired_electrons": {"+1": 1, "0": 0}}, "structure": {"cell": {"a": 6.11, "c": 11.741}, "sites": [["Cu", "4d", 0, 0.5, 0.25], ["Mg", "2a", 0, 0, 0], ["Si", "2b", 0, 0, 0.5], ["Te", "8i", 0.232, 0.232, 0.3667]], "relaxed_in": "r²SCAN+rVV10", "starting_structure": "a calculated one, made by putting other elements into a structure from the Materials Project or the Crystallography Open Database and relaxing it with the learned potential PET-OMat"}, "ground_state": {"method": "r²SCAN+rVV10", "program": "our DFT code", "energy_above_hull_meV_per_atom": 25, "magnetic_order": "none"}, "notes_on_the_results": {"notes": ["Aligned by the mean electrostatic potential, HSE06's valence-band top lies 0.45 eV below r²SCAN+rVV10's, and its conduction-band bottom 0.09 eV above r²SCAN+rVV10's, whose gap is 1.02 eV with the supercell's settings. These values leave out spin–orbit coupling, which narrows the ground state's gap by 0.15 eV. Unless it is said below, a deep level stays put while those edges move, so its depth changes by that edge's shift.", "It isn't clear whether one of its orbitals shifts with a band edge from r²SCAN to HSE06, which leaves its level (+2/+1) unsettled.", "At a charge of +2, one Mg atom nearby moves 1.8 Å away from the site, and then has 4 Te at 2.78 to 3.20 Å, 2 Cu at 2.81 to 2.84 Å and 1 Si at 3.23 Å. At a charge of +1, with one unpaired electron, one Mg atom nearby moves 1.8 Å away from the site, and then has 4 Te at 2.78 to 3.21 Å, 2 Cu at 2.82 Å and 1 Si at 3.25 Å. At a charge of 0, its nearest Si (at first 2.54 Å away) moves about 0.4 Å inwards, its 2 nearest Cu (at first 2.56 Å away) move about 0.65 Å outwards, and its nearest Mg (at first 2.80 Å away) moves about 0.65 Å inwards.", "These energies put the crystal 25 meV per atom above its competing phases of other formulas, which is within the functional's error, so it is taken as level with them, which narrows the chemical potentials' range or fixes them.", "At a charge of +1 the defect can capture an electron from the conduction-band bottom, which frees 1.35 eV. Its luminescence isn't settled, since its level (+1/0) turns on whether one of its orbitals moves with a band edge, which is in doubt, so these numbers are only for information. The atoms then rearrange, by 14.4 amu^½ Å in mass-weighted distance, and give 0.53 eV to phonons, so the emission peaks at 0.82 eV. Of that relaxation, 0.02 eV is the correction for the cell's size, mostly for the ions' polarisation beyond it. The motion and its forces are only those within the cell. An atom moves by 1.5 Å or more, so that distance is too long if a like site lies nearer. By the forces that set off that motion, the phonons' mean energy is 22 meV, and so the Huang–Rhys factor is 24. That makes the band 0.25 eV wide at half its height in the cold, and 0.40 eV at 300 K. The two states' parabolas cross 0.32 eV up, which is the classical barrier to capture without light. Any error in HSE06's gap passes into these energies.", "No run was made at a negative charge, since the search stops where PBEsol shows no level of the defect's own for more electrons, so such a state isn't ruled out.", "The energy at a charge of +2 turns on whether one of its orbitals shifts with a band edge from r²SCAN to HSE06, so neither that nor its levels are settled. Whether a charge more positive than +1 is stable isn't known, since that turns on an energy that this method can't give.", "These numbers aren't settled, and are only for information. With the Fermi level at the valence-band top, the formation energy came out at 2.10 eV at a charge of +2 and 2.17 eV at +1. Counted from the valence-band top, the runs put the level (+2/+1) at 0.07 eV and the level (+1/0) at 0.21 eV."]}, "run_times": {"this_property": ["Our DFT code, r²SCAN single point, 2 runs (8 atoms): 13 s (75 k-points) and 15 s (200 k-points) on 4 vCPUs (Intel Xeon).", "Our DFT code, r²SCAN single point with band energies, 3 runs (8 atoms): from 6 s (75 k-points, bands at 14 k-points) to 10 s (75 k-points, bands at 49 k-points) on 4 vCPUs, summing to 24 s.", "Our DFT code, HSE06 single point with band energies (8 atoms, 75 k-points, bands at 4 k-points): 74 s on 16 vCPUs (AMD EPYC).", "Our DFT code, r²SCAN DFPT Γ-point phonons, permittivity and Born charges with their ground state (8 atoms, 5×5×5 k-mesh, further k-points of its own for the field's response): 60 s on 16 vCPUs (AMD EPYC).", "pydefect, finite-size charge corrections, 7 runs: 2 to 3 s each on 4 vCPUs (AMD EPYC), summing to 15 s.", "Its runs, timed or not, include those on the perfect crystal, and any on an element, but not those behind its hull of competing phases."]}}